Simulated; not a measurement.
{"formula": "Ba2PbO4", "space_group": "I4/mmm", "property": "band gap", "method": {"name": "HSE06, without phonons or spin–orbit coupling, but for the values that name the coupling", "program": "dft", "known_error": "In our tests on 150 semiconductors to which it gave 1 to 4 eV, HSE06 missed the measured gap by 0.3 eV on average, and was up to about 1 eV too narrow in ionic ones."}, "notes": ["The change that spin–orbit coupling makes to the gap is from HSE06 made self-consistent with it.", "Coordinates of k are in the reciprocal axes of the conventional cell."], "caution": "The crystal's structure or ground state is in some doubt; see the notes after the results.", "structure": {"cell": {"a": 4.328, "c": 13.273}, "sites": [["Ba", "4e", 0, 0, 0.3555], ["Pb", "2a", 0, 0, 0], ["O", "4c", 0, 0.5, 0], ["O", "4e", 0, 0, 0.1625]], "relaxed_in": "r²SCAN", "starting_structure": "a measured one from the Crystallography Open Database"}, "values": {"band_gap_eV": 2.43, "gap_type": "indirect", "valence_top_at": "zone-boundary point k = (0.5, 0.5, 0)", "conduction_bottom_at": "Γ", "least_direct_gap_eV": 3.11, "least_direct_gap_at": "Γ", "band_gap_with_spin_orbit_eV": 2.42, "least_direct_gap_with_spin_orbit_eV": 3.1}, "measured": ["The measured optical gap is 1.45 eV, from a Tauc plot, at an unstated temperature, by diffuse reflectance, on a powder, taken here to be of the form with space group I4/mmm (Xiong et al., arXiv:2102.01154, 2021).", "A measured optical gap includes the effect of vibrations, which usually narrow it, by as much as 1 eV in the widest gaps. The exciton's binding lowers it too, and only some calculations include that. It can lie above a calculated one where the gap is indirect or forbidden, or where it is read from a Tauc plot, which depends on the kind of transition that is assumed.", "Measured: band gap 1.7 eV (tetragonal, powder)."], "ground_state": {"method": "r²SCAN", "program": "dft", "energy_above_hull_meV_per_atom": 0, "band_gap_eV": 1.75, "band_gap_with_spin_orbit_eV": 1.75, "magnetic_order": "none"}, "notes_on_the_results": {"notes": ["The remaining notes are on the crystal's structure and ground state.", "Learned potentials relaxed some other structures of this formula and put them higher, and DFT didn't calculate them, so one may still be lower."]}, "run_times": {"this_property": ["HSE06 single point with band energies (7 atoms, 72 k-points, bands at 3 k-points): 11 s on 16 vCPUs (AMD EPYC).", "HSE06 single point (7 atoms, 32 k-points): 6 s on 16 vCPUs (AMD EPYC).", "HSE06+SOC single point (7 atoms, 32 k-points): 18 s on 16 vCPUs (Intel Xeon).", "Together these used 9.3 vCPU-minutes."]}}